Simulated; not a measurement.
{"formula": "Mg2Cu5Zn", "space_group": "P4/mmm", "property": "relaxed structure and formation energy", "method": {"name": "r²SCAN", "program": "dft", "known_error": "On alloys and other crystals with few anions or none in our tests, it missed measured formation enthalpies by 0.05 eV per atom and volumes by 1.5% on average. Its competing phases and elements may have used any of our builds. Put on one zero, their energies agreed within 0.13 meV per atom in nine of ten, but about one magnetic run in fifty ended in another state."}, "notes": ["A learned potential took the relaxation's first steps, and DFT finished it. No distortion of lower symmetry was looked for, except any that an order of spins or orbitals brings, so the crystal may be unstable against one.", "The hull is built from a list of measured and predicted phases of these elements, in the same method. Most of those were relaxed by a learned potential and then loosely by DFT, which in a few left the potential's cell as it was.", "In our tests the cohesive energies of 22 transition metals missed by 0.4 eV per atom on average, and a compound carries its elements' errors in proportion.", "The states at the Fermi level are averaged over about 0.1 eV.", "A label such as Mg1 counts that element's sites, in the structure's order.", "The formation energy is relative to hcp Mg, fcc Cu and hcp Zn.", "Our list of phases has no other structure of this formula, so none was compared."], "values": {"formation_energy_eV_per_atom": -0.05, "energy_above_hull_meV_per_atom": 81, "cohesive_energy_eV_per_atom": 3.1, "band_gap_eV": 0.0, "states_at_fermi_level_per_eV_per_atom": 0.28, "unenhanced_sommerfeld_coefficient_mJ_per_K2_per_mol_of_atoms": 0.66, "density_g_per_cm3": 6.77, "volume_Å3_per_atom": 13.24, "magnetic_order": "none", "dimensions_of_bonding": 3, "is_polar": false, "nearest_neighbours_Å": {"Cu–Cu": 2.57, "Mg–Cu": 2.57, "Cu–Zn": 2.6}, "neighbours": {"Mg1": "10 Cu (8 at 2.60 and 2 at 3.01 Å) and 4 Zn at 2.97 Å", "Mg2": "12 Cu (8 at 2.57 and 4 at 2.97 Å) and 2 Zn at 3.01 Å", "Cu1": "8 Cu at 2.57 Å and 6 Mg (4 at 2.97 and 2 at 3.01 Å)", "Cu2": "4 Mg (2 at 2.57 and 2 at 2.60 Å), 8 Cu (2 at 2.57 and 6 at 2.96 to 3.06 Å) and 2 Zn at 2.60 Å", "Zn": "8 Cu at 2.60 Å and 6 Mg (4 at 2.97 and 2 at 3.01 Å)"}, "lowest_mixture_of_other_formulas": [{"formula": "MgCu2", "space_group": "Fd-3m", "share_of_atoms": 0.375, "formation_energy_eV_per_atom": -0.126, "structure_is_from": "the Materials Project"}, {"formula": "Mg2Cu3Zn", "space_group": "P6_3/mmc", "share_of_atoms": 0.375, "formation_energy_eV_per_atom": -0.173, "structure_is_from": "Alexandria"}, {"formula": "Cu3Zn", "space_group": "Pm-3m", "share_of_atoms": 0.25, "formation_energy_eV_per_atom": -0.076, "structure_is_by_analogy": true}], "energy_above_that_mixture_meV_per_atom": 81}, "structure": {"cell": {"a": 4.196, "c": 6.015}, "sites": [["Mg", "1a", 0, 0, 0], ["Mg", "1d", 0.5, 0.5, 0.5], ["Cu", "1b", 0, 0, 0.5], ["Cu", "4i", 0, 0.5, 0.254], ["Zn", "1c", 0.5, 0.5, 0]], "relaxed_in": "r²SCAN", "before_relaxation": {"source": "a calculated one from the Open Quantum Materials Database", "space_group": "P4/mmm", "cell": {"a": 4.232, "c": 5.99}, "sites": [["Mg", "1a", 0, 0, 0], ["Mg", "1d", 0.5, 0.5, 0.5], ["Cu", "1b", 0, 0, 0.5], ["Cu", "4i", 0, 0.5, 0.2519], ["Zn", "1c", 0.5, 0.5, 0]]}}, "notes_on_the_results": {"notes": ["No lower state came from starting with parallel spins."]}, "run_times": {"relaxation_and_ground_state": ["The learned potential PET-MAD, first guess at the structure, which DFT may not use (8 atoms): 15 s on 4 vCPUs (AMD EPYC).", "r²SCAN single point, 5 runs (8 atoms): from 6 s (294 k-points, light settings) to 16 s (810 k-points) on 4 vCPUs (AMD EPYC), summing to 49 s.", "r²SCAN relaxation (8 atoms, 392 k-points, 5 steps): 14 s on 4 vCPUs (AMD EPYC).", "r²SCAN single point with band energies (8 atoms, 400 k-points, bands at 207 k-points): 16 s on 4 vCPUs (AMD EPYC).", "Together these used 6.3 vCPU-minutes."]}}